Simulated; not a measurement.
{"material": "amorphous Si₅₀Al₃₇Ca₁₃ oxynitride with 10% N", "family": "silicate glasses and oxynitrides", "design": {"base": "Si", "second": "Ca", "second_percent": 13, "third": "Al", "third_percent": 37, "fourth": null, "fourth_percent": 0, "nitrogen": 10}, "nominal_atomic_percent": {"Al": 14.2, "Ca": 4.99, "N": 6.16, "O": 55.45, "Si": 19.2}, "method": "One cell of this glass, which learned potentials quenched from the melt and DFT then relaxed. One cell's values scatter about the glass's. Springs kept the hot anions from pairing. So fast a quench leaves more disorder than a real glass has, and the composition may really crystallise or unmix. VASP then calculated the cells in r²SCAN+rVV10 at one k-point, without spin. A cell counts as relaxed if no force is over 0.15 eV/Å. A learned potential proposes how the ions follow a strain or a field, and directions in which it slides are pinned. That can leave one cell's modulus a fifth too high. The moduli are Voigt's averages, an upper bound. Neighbours are counted within 1.32 times the cation's usual distance to its three nearest anions, and their means are over the cations. The mean bond length averages each kind of bond's median. The formation energy is from the elements' crystals and molecules, whose runs had their own cutoff and k-meshes, with no correction. The electrons' responses are plain r²SCAN's. The spectrum is of independent electrons on a finer mesh, with the empty bands raised by HSE06's shift. Tauc's line is fitted where α is 30,000 to 200,000 per cm, and no gap is given where it ends well below the cells' lowest transitions. The index is at 633 nm, from ε∞ in a finite field, with that spectrum's dispersion.", "check_against_measurements": {"summary": "Against measurements on dense films and bulk glasses of oxides and oxynitrides, this method's mean error, and its root-mean-square error in a change, were: density 1% low and 5% (45 cases); Young's modulus 18% low and 21% (29 cases); index 1% high and 3% (34 cases); dielectric constant κ 3% low and 37% (76 cases); Tauc gap 13% low and 23% (31 cases, and 1 with no value). Over amorphous materials of all sorts, they were 1% high and 2% for 50 bond lengths, and 1% high and 13% for 53 coordination numbers. No formation energy or thermal conductivity was compared.", "properties": {"density": {"bar": "met", "least_change_taken_as_resolved": "12%"}, "Young's modulus": {"bar": "missed, with an error in a change of 21% (23% among films), against a bar of 11% and 64% for predicting no change", "least_change_taken_as_resolved": "26%"}, "refractive index": {"bar": "missed, with an error in a change of 4.1% among films, against a bar of 3.5% and 19% for predicting no change", "least_change_taken_as_resolved": "7%"}, "dielectric constant κ": {"bar": "missed, with an error in a change of 37% (45% among films), against a bar of 15% and 90% for predicting no change", "least_change_taken_as_resolved": "45%"}, "Tauc gap": {"bar": "missed, with an error in a change of 23%, against a bar of 9% and 39% for predicting no change", "least_change_taken_as_resolved": "26%"}, "mean bond length": {"bar": "missed, with an error in a change of 2.7% among films, against a bar of 2% and 22% for predicting no change", "least_change_taken_as_resolved": "4%"}, "mean coordination number": {"bar": "missed, with an error in a change of 13% (15% among films), against a bar of 10% and 69% for predicting no change", "least_change_taken_as_resolved": "17%"}}}, "atoms_in_the_cell": {"Al": 14, "Ca": 5, "N": 6, "O": 55, "Si": 19}, "density_g_per_cm3": 2.875, "youngs_modulus_gpa": 111.57, "mean_coordination": 4.447, "mean_bond_length_angstrom": 1.847, "formation_energy_ev_per_atom": -2.915, "static_dielectric_constant": 7.616, "refractive_index": 1.659, "tauc_gap_ev": 6.202, "bulk_modulus_gpa": 66.125, "shear_modulus_gpa": 45.771, "electronic_dielectric_constant": 2.708, "hse06_gap_between_levels_at_gamma_ev": 5.269, "failures": [], "structure_from_the_learned_potential": {"cubic_cell_side_angstrom": 10.657, "positions_angstrom": {"Al": [[10.542, 2.761, 6.978], [1.021, 5.369, 8.755], [6.542, 1.152, 2.1], [9.617, 0.089, 2.328], [4.684, 9.327, 2.632], [8.341, 2.825, 0.33], [6.469, 5.099, 9.844], [10.536, 7.822, 6.246], [3.949, 3.212, 3.089], [1.149, 0.242, 7.143], [5.956, 9.754, 10.269], [2.23, 3.668, 0.522], [5.031, 9.949, 5.471], [10.616, 8.175, 0.053]], "Ca": [[3.041, 6.895, 6.591], [6.611, 4.398, 2.157], [5.068, 1.935, 10.051], [2.315, 6.258, 2.732], [6.59, 7.41, 6.922]], "N": [[8.573, 4.26, 3.544], [6.115, 10.425, 3.238], [10.328, 6.704, 1.331], [8.496, 1.869, 2.045], [9.338, 8.46, 9.427], [1.571, 9.064, 0.188]], "O": [[7.199, 5.722, 5.21], [7.768, 7.453, 0.741], [0.674, 0.272, 1.963], [0.577, 6.269, 7.063], [8.863, 8.065, 6.806], [5.02, 4.533, 3.81], [8.884, 2.373, 7.044], [2.68, 2.358, 3.977], [4.105, 2.798, 7.776], [1.496, 0.011, 4.551], [5.847, 3.472, 5.95], [8.252, 7.022, 3.223], [8.862, 10.064, 3.776], [3.753, 9.264, 4.397], [4.721, 0.971, 5.865], [0.957, 4.84, 10.612], [6.748, 3.455, 10.497], [6.515, 0.521, 0.435], [5.7, 5.9, 0.638], [1.074, 1.717, 6.1], [1.481, 2.213, 10.59], [1.706, 8.649, 2.862], [2.709, 10.419, 7.509], [5.306, 2.438, 2.184], [9.958, 6.373, 4.974], [9.536, 9.078, 1.516], [2.663, 5.135, 8.105], [3.332, 8.167, 8.795], [4.715, 8.945, 6.929], [4.904, 6.042, 6.044], [2.96, 4.175, 1.999], [7.523, 0.851, 5.432], [1.441, 8.244, 5.436], [5.283, 5.032, 8.584], [8.343, 10.528, 7.804], [6.638, 9.119, 5.343], [4.455, 7.412, 2.652], [1.095, 7.038, 9.483], [6.702, 8.582, 9.207], [7.626, 6.197, 9.088], [0.068, 3.885, 2.094], [6.44, 1.647, 7.724], [3.297, 6.882, 0.397], [0.097, 9.454, 7.226], [8.865, 4.534, 0.49], [0.332, 3.669, 8.503], [9.479, 2.028, 10.049], [0.403, 1.223, 8.328], [3.616, 3.717, 10.095], [0.003, 3.983, 5.768], [10.536, 2.02, 3.826], [3.381, 10.32, 1.891], [4.673, 10.428, 9.26], [1.936, 5.65, 4.845], [5.258, 8.693, 0.826]], "Si": [[1.346, 1.647, 4.464], [9.544, 3.034, 2.972], [5.696, 4.928, 5.245], [4.783, 7.143, 1.086], [0.567, 5.413, 5.593], [2.105, 9.212, 4.333], [3.903, 4.23, 8.591], [7.897, 7.635, 9.785], [9.255, 9.218, 7.927], [3.874, 9.584, 8.151], [5.237, 2.202, 6.736], [10.309, 5.043, 0.987], [8.543, 5.744, 4.247], [0.295, 2.266, 9.533], [7.383, 10.223, 4.387], [8.944, 7.573, 1.866], [2.395, 7.833, 10.071], [7.851, 1.193, 6.985], [1.848, 9.874, 1.644]]}}, "structure_relaxed_by_dft": {"cubic_cell_side_angstrom": 10.624, "positions_angstrom": {"Al": [[10.499, 2.762, 6.968], [1.003, 5.362, 8.736], [6.545, 1.128, 2.077], [9.605, 0.109, 2.365], [4.69, 9.298, 2.622], [8.334, 2.774, 0.315], [6.477, 5.065, 9.786], [10.477, 7.801, 6.212], [3.96, 3.178, 3.061], [1.152, 0.259, 7.011], [5.943, 9.717, 10.217], [2.253, 3.65, 0.51], [5.011, 9.899, 5.474], [10.579, 8.174, 0.056]], "Ca": [[3.018, 6.885, 6.6], [6.597, 4.371, 2.123], [5.075, 1.919, 9.967], [2.371, 6.215, 2.772], [6.549, 7.369, 6.905]], "N": [[8.522, 4.265, 3.533], [6.13, 10.363, 3.208], [10.272, 6.694, 1.326], [8.474, 1.859, 2.052], [9.303, 8.478, 9.399], [1.574, 9.057, 0.197]], "O": [[7.162, 5.714, 5.213], [7.724, 7.477, 0.742], [0.702, 0.296, 2.02], [0.551, 6.251, 7.049], [8.806, 8.026, 6.796], [5.005, 4.525, 3.764], [8.842, 2.367, 7.042], [2.703, 2.288, 3.92], [4.048, 2.807, 7.715], [1.458, 10.618, 4.676], [5.808, 3.457, 5.897], [8.196, 7.032, 3.223], [8.872, 10.039, 3.821], [3.746, 9.239, 4.386], [4.672, 0.951, 5.841], [0.982, 4.826, 10.596], [6.747, 3.42, 10.436], [6.527, 0.516, 0.403], [5.692, 5.872, 0.601], [1.128, 1.814, 6.075], [1.514, 2.188, 10.542], [1.716, 8.637, 2.864], [2.666, 10.343, 7.48], [5.314, 2.411, 2.172], [9.92, 6.377, 4.949], [9.512, 9.08, 1.533], [2.652, 5.145, 8.098], [3.343, 8.12, 8.802], [4.687, 8.89, 6.912], [4.85, 6.028, 6.001], [2.968, 4.151, 1.994], [7.465, 0.868, 5.406], [1.439, 8.175, 5.417], [5.294, 5.015, 8.52], [8.259, 10.496, 7.773], [6.619, 9.085, 5.346], [4.489, 7.383, 2.66], [1.072, 7.025, 9.465], [6.659, 8.533, 9.15], [7.644, 6.169, 9.064], [0.08, 3.89, 2.133], [6.38, 1.664, 7.696], [3.27, 6.846, 0.439], [0.054, 9.461, 7.127], [8.869, 4.48, 0.479], [0.322, 3.662, 8.492], [9.481, 1.945, 10.033], [0.421, 1.222, 8.245], [3.645, 3.708, 10.059], [10.515, 3.991, 5.76], [10.494, 2.004, 3.828], [3.398, 10.309, 1.894], [4.656, 10.399, 9.221], [1.926, 5.573, 4.854], [5.22, 8.672, 0.802]], "Si": [[1.35, 1.645, 4.445], [9.503, 3.034, 2.982], [5.66, 4.922, 5.209], [4.782, 7.114, 1.08], [0.536, 5.387, 5.585], [2.101, 9.178, 4.347], [3.898, 4.233, 8.55], [7.88, 7.623, 9.744], [9.205, 9.208, 7.887], [3.847, 9.539, 8.132], [5.183, 2.2, 6.69], [10.294, 5.028, 1.0], [8.495, 5.751, 4.237], [0.318, 2.226, 9.489], [7.366, 10.182, 4.381], [8.904, 7.574, 1.867], [2.379, 7.801, 10.066], [7.794, 1.203, 6.961], [1.864, 9.862, 1.649]]}}, "run_times": ["melt and quench on the learned potential PET-MAD-S 1.6 (with VASP's single points, to correct its pressure), 6 runs (99 atoms): 5,159 to 6,653 s each on 4 vCPUs (AMD EPYC).", "r²SCAN+rVV10 relaxation in VASP, 6 runs (99 atoms): 342 to 1,347 s each on 16 vCPUs (AMD EPYC).", "r²SCAN response to a field in VASP, 4 runs (99 atoms): 578 to 1,484 s each on 16 vCPUs (AMD EPYC, Intel Xeon).", "r²SCAN+rVV10 force constants in VASP, 4 runs (99 atoms): 532 to 841 s each on 16 vCPUs (AMD EPYC).", "r²SCAN+rVV10 elastic constants in VASP, 6 runs (99 atoms): 647 to 2,132 s each on 16 vCPUs (AMD EPYC).", "HSE06 levels in VASP, 4 runs (99 atoms): 92 to 153 s each on 16 vCPUs (AMD EPYC).", "r²SCAN optical spectrum in VASP, 4 runs (99 atoms): 392 to 985 s each on 16 vCPUs (AMD EPYC)."]}